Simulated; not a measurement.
{"formula": "SrNi3Sn2", "space_group": "C2/m", "property": "plasma frequency and Fermi velocity", "method": {"name": "r²SCAN", "program": "The DFT code and BoltzTraP2 26.3.1", "known_error": "In our tests on 28 metals, its plasma frequencies missed the measured ones by 13% in the median and were mostly too high, most of all in the magnets Fe and FeSn, at 1.7 and 2.6 times the measured."}, "notes": ["BoltzTraP2 interpolated the bands from 1938 irreducible k-points. The sums over the Fermi surface are at 300 K, without spin–orbit coupling. The plasma frequency is Drude's, unscreened. All electrons are taken to have one mean free path λ, which isn't calculated. Correlations that make electrons heavier are left out."], "caution": "The crystal's structure or ground state is in some doubt; see the notes after the results.", "structure": {"cell": {"a": 16.281, "b": 4.323, "c": 7.566, "beta": 116.55}, "sites": [["Sr", "4i", 0.1535, 0, 0.0937], ["Ni", "4i", 0.0076, 0, 0.6594], ["Ni", "4i", 0.3011, 0, 0.5395], ["Ni", "4i", 0.4146, 0, 0.3811], ["Sn", "4i", 0.1649, 0, 0.615], ["Sn", "4i", 0.474, 0, 0.7784]], "relaxed_in": "r²SCAN", "starting_structure": "a calculated one from the Alexandria database"}, "values": {"plasma_frequency_eV": 3.36, "rms_fermi_velocity_1e5_m_per_s": 3.77, "resistivity_times_mean_free_path_1e-16_ohm_m2": 17.8, "lowest_plasma_frequency_eV": 2.08, "highest_plasma_frequency_eV": 4.17, "resistivity_times_mean_free_path_along_best_axis_1e-16_ohm_m2": 11.5, "resistivity_times_mean_free_path_along_worst_axis_1e-16_ohm_m2": 37.4}, "ground_state": {"method": "r²SCAN", "program": "dft", "energy_above_hull_meV_per_atom": 71, "magnetic_order": "none"}, "notes_on_the_results": {"notes": ["The plasma frequency is 4.17 eV along b, 3.49 at 12° from a and 2.08 at 12° from the normal to the ab plane, with a root mean square of 3.36. On their own k-mesh, these sums have 0.60 states per eV and atom at the Fermi level.", "The resistivity times λ is 11.5 × 10⁻¹⁶ Ω m² along b, 18.0 at 11° from a and 37.4 at 11° from the normal to the ab plane, with a harmonic mean of 17.8.", "The remaining notes are on the crystal's structure and ground state.", "Another structure of this formula, one built by analogy with a form of SrNi₃Ge₂, in space group P6_3/mmc, lies 24 meV per atom below the crystal."]}, "run_times": {"this_property": ["r²SCAN single point with band energies, 8 runs (12 atoms, 192 k-points): from 23 s (bands at 95 k-points) to 72 s (bands at 969 k-points) on 16 vCPUs (Intel Xeon), summing to 6.0 min.", "BoltzTraP2, band interpolation and Boltzmann transport, 4 runs (12 atoms): from 3 s (8 bands, 95 irreducible k-points) to 15 s (9 bands, 1,938 irreducible k-points) on 4 vCPUs (AMD EPYC), summing to 31 s.", "Together these used 97 vCPU-minutes."]}}